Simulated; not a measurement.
{"formula": "CaRu2Ga3", "space_group": "P6/mmm", "property": "orbital make-up of the electronic states", "method": {"name": "r²SCAN, with Löwdin's projections of the states", "program": "our DFT code", "known_error": "In our tests on 61 crystals, our DFT code and VASP agreed within 0.05 eV on a centre and 1 point on a share nine times in ten, but another choice of orbitals often changes a share by 10 to 60% of itself, and typically moves a centre by 0.1 eV, or by 0.3 for an early metal's d and 0.7 for a metal's p."}, "notes": ["Our DFT code projects the states on free atoms' orbitals, made orthogonal by Löwdin's method, and our own script averages over energy, so counts and shares are approximate.", "A shell's centre is the mean energy of the middle 80% of its filled states, over all its element's atoms, and its marks are the means around their 10% and 90% points. Its count includes its share of the bonds, so a formally empty shell has one too.", "Energies are from the Fermi level, and states are counted down to −12 eV, or −17 for Ga 4s and Ga 4p. A shell may have gaps between its marks, so its centre is a mean and needn't be a level. Weight in a distant band can pull a mark far out, and the centre too.", "Densities of states are of both spins, and are converged to about 5%, except beside narrow peaks and in dips. Those at the Fermi level are averaged over about 0.1 eV, so beside a steep edge they take in its tail.", "The rest of the states lies in shells that aren't named, such as most elements' outer s, or in no orbital, as between the atoms. Most metals' empty p shells aren't projected on, so their neighbours' counts and shares take in part of that weight.", "The empty d shell of Ca is projected on for the shares, and not for the counts.", "The d shell of Ca is wide enough to take in part of the neighbours' states, so its weight at the Fermi level can be too high.", "The remaining notes are on the crystal's structure and ground state.", "r²SCAN can give a metal moments that are too large, or that the real one lacks, and can choose the wrong order."], "caution": "The crystal's structure or ground state is in some doubt; see the notes after the results.", "values": {"filled_shells": {"Ru 4d": {"electrons_per_atom": 7.5, "centre_eV": -2.37, "lower_mark_eV": -4.4, "upper_mark_eV": -0.8}, "Ga 4s": {"electrons_per_atom": 1.1, "centre_eV": -7.15, "lower_mark_eV": -9.8, "upper_mark_eV": -3.2}, "Ga 4p": {"electrons_per_atom": 2.2, "centre_eV": -3.82, "lower_mark_eV": -8.1, "upper_mark_eV": -1.1}}, "states_at_the_fermi_level_per_eV_per_atom": 0.45, "mean_states_per_eV_per_atom_in_ranges_from_the_fermi_level": {"−1.5 to 0 eV": 0.62, "−0.3 to 0 eV": 0.28, "0 to 0.3 eV": 0.91, "0 to 1.5 eV": 0.59}, "shares_at_the_fermi_level_percent": {"Ru 4d": 57, "Ga 4p": 27, "Ca 3d": 9, "Ga 4s": 3, "the rest": 4}, "states_at_the_fermi_level_per_eV_per_atom_of_its_element": {"Ca 3d": 0.25, "Ru 4d": 0.76, "Ga 4s": 0.026, "Ga 4p": 0.24}}, "structure": {"cell": {"a": 5.465, "c": 4.026}, "sites": [["Ca", "1a", 0, 0, 0], ["Ru", "2c", "1/3", "2/3", 0], ["Ga", "3g", 0.5, 0, 0.5]], "relaxed_in": "r²SCAN", "starting_structure": "a calculated one from the Alexandria database"}, "ground_state": {"method": "r²SCAN", "program": "our DFT code", "energy_above_hull_meV_per_atom": 50, "magnetic_order": "antiferromagnetic"}, "notes_on_the_results": {"notes": ["Within 1.5 eV of the Fermi level the density of states, per eV and atom and averaged over about 0.1 eV, is highest (1.16) at +0.25 eV. It stays above half of that from +0.08 to +0.47 eV. Within 1.5 eV of the Fermi level it is lowest (0.23) at −0.15 eV.", "The remaining notes are on the crystal's structure and ground state.", "Another structure of this formula, one from OQMD in space group Cmcm, lies 29 meV per atom below the crystal.", "The ground state leaves out spin–orbit coupling, which is strong on Ru, and can change or remove the moments, and with them the order and any gap."]}, "run_times": {"this_property": ["Our DFT code, r²SCAN single point with density of states, 2 runs (12 atoms, 320 k-points, 1,568-point k-mesh for the density of states, spin-polarised): 13 to 31 s each on 16 vCPUs.", "Of these, the runs added for the analysis of the shells (methods run: r²SCAN) used 8.3 vCPU-minutes.", "Of these, the runs added for the analysis of the Fermi level (methods run: r²SCAN) used 3.5 vCPU-minutes.", "A calculation may also rest on runs that weren't added for it."]}}